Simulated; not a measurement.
{"formula": "BiN2F3", "space_group": "P2_1/m", "property": "Seebeck coefficient against doping and temperature", "of": {"carriers": "holes"}, "method": {"name": "Boltzmann equation at a constant relaxation time, on r²SCAN's bands with spin–orbit coupling and without rVV10", "program": "The DFT code and BoltzTraP2 26.3.1", "known_error": "In our only tests with gaps over 1 eV in r²SCAN, on three oxides and TiCoSb, whose gaps reach 2.2 eV, it fell short of all 14 measured coefficients, typically by a third."}, "notes": ["BoltzTraP2 interpolated the bands from 335 k-points that symmetry leaves distinct, and misses further points near the edges by about 1 meV.", "Each mass is that of one parabolic band with as many holes and the same conductivity or Seebeck coefficient.", "While one sign of carrier conducts, the coefficient depends on how the relaxation time changes with energy, and not on its length. The second set of values has scattering in proportion to the density of states, which in doped crystals missed measurements by more, nearly always falling short, and sometimes had the wrong sign.", "Doping only moves the Fermi level in the static crystal's bands, which is crude at 10²¹ per cm³. Phonon drag and polarons are left out, and whether the crystal can be so doped or so heated isn't calculated.", "The remaining notes are on the crystal's structure and ground state.", "Without spin–orbit coupling, the gap in r²SCAN+rVV10 of a compound of Pb, Bi or Po can be far wider than the real one, as it is in PbTe and Bi₂Te₃.", "With spin–orbit coupling a gap in r²SCAN+rVV10 is usually too narrow, so it needn't be nearer the real one than the gap without."], "caution": "Some of these results are doubtful; see the notes after them.", "structure": {"cell": {"a": 4.421, "b": 7.145, "c": 6.659, "beta": 86.03}, "sites": [["Bi", "2e", -0.0869, 0.25, 0.0629], ["N", "2e", 0.257, 0.25, 0.4631], ["N", "2e", 0.4801, 0.25, 0.5246], ["F", "2e", 0.399, 0.25, -0.0042], ["F", "4f", -0.0654, 0.0556, 0.8206]], "relaxed_in": "r²SCAN+rVV10", "starting_structure": "a calculated one from the Alexandria database"}, "values": {"net_doping_per_cm3": [1e+18, 1e+19, 1e+20, 1e+21], "seebeck_coefficient_microvolt_per_K": {"300 K": [720, 521, 322, 124], "600 K": [772, 573, 375, 177], "900 K": [802, 604, 406, 207]}, "seebeck_coefficient_with_scattering_by_density_of_states_microvolt_per_K": {"300 K": [720, 522, 324, 138], "600 K": [784, 585, 387, 190], "900 K": [814, 616, 417, 218]}, "seebeck_coefficient_by_axis_microvolt_per_K": {"best conducting": {"300 K": [734, 535, 337, 140], "600 K": [779, 580, 382, 180], "900 K": [799, 600, 402, 199]}, "second": {"300 K": [703, 505, 305, 102], "600 K": [762, 563, 365, 172], "900 K": [808, 609, 411, 218]}, "third": {"300 K": [708, 510, 312, 118], "600 K": [765, 566, 368, 171], "900 K": [812, 614, 416, 222]}}, "conductivity_over_relaxation_time_1e18_per_ohm_m_s": {"300 K": [0.008, 0.08, 0.79, 7.1], "600 K": [0.0067, 0.067, 0.66, 6.2], "900 K": [0.0061, 0.06, 0.6, 5.8]}, "conductivity_over_relaxation_time_by_axis_1e18_per_ohm_m_s": {"best conducting": {"300 K": [0.013, 0.13, 1.3, 12], "600 K": [0.012, 0.12, 1.2, 11], "900 K": [0.011, 0.11, 1.1, 10]}, "second": {"300 K": [0.011, 0.11, 1.1, 8.9], "600 K": [0.0082, 0.082, 0.81, 7.2], "900 K": [0.0073, 0.073, 0.73, 6.9]}, "third": {"300 K": [4.5e-05, 0.00045, 0.0044, 0.038], "600 K": [3.5e-05, 0.00035, 0.0034, 0.031], "900 K": [3.1e-05, 0.00031, 0.0031, 0.03]}}, "fermi_level_below_the_valence_band_top_eV": {"300 K": [-0.17, -0.11, -0.05, 0.03], "600 K": [-0.37, -0.25, -0.13, 0.0], "900 K": [-0.59, -0.41, -0.23, -0.03]}, "conductivity_mass_in_electron_masses": {"300 K": [3.5, 3.5, 3.6, 4.0], "600 K": [4.2, 4.2, 4.3, 4.5], "900 K": [4.7, 4.7, 4.7, 4.9]}, "seebeck_mass_in_electron_masses": {"300 K": [5.8, 5.8, 5.7, 4.7], "600 K": [4.3, 4.3, 4.3, 3.9], "900 K": [3.6, 3.6, 3.6, 3.4]}, "highest_power_factor_over_relaxation_time_1e10_W_per_m_K2_s": {"300 K": 13, "600 K": 19, "900 K": 25}, "doping_at_that_power_factor_per_cm3": {"300 K": 5e+20, "600 K": 9e+20, "900 K": 1e+21}, "seebeck_coefficient_at_that_power_factor_microvolt_per_K": {"300 K": 186, "600 K": 183, "900 K": 207}, "gap_of_these_bands_eV": 4.74}, "ground_state": {"method": "r²SCAN+rVV10", "program": "dft", "energy_above_hull_meV_per_atom": 102, "magnetic_order": "none"}, "notes_on_the_results": {"notes": ["The bands have a gap of 4.74 eV, against a gap of 5.35 eV without spin–orbit coupling.", "Within 0.3 eV of their top, the valence bands have maxima at a point near k = (0.5, 0.28, 0) (2 valleys). Here k is in the reciprocal axes of the conventional cell. Valleys with a barrier of under 15 meV between them count as one.", "The values without an axis are for grains of all orientations side by side. In so low a symmetry the axes are the conductivity's principal ones, which are found anew at each doping and temperature. It can conduct under 5% as well along the third as it does at best, so the coefficient there is of little use.", "The highest power factor is sought among the dopings of 10¹⁷ to 10²¹ per cm³ that give the coefficient the carriers' own sign, and leave the Fermi level within 0.5 eV of the gap. At 900 K it is still rising at one of those limits.", "The remaining notes are on the crystal's structure and ground state.", "The crystal's relaxation moved far from the starting structure."]}, "run_times": {"this_property": ["r²SCAN single point, 2 runs (12 atoms): 8 s (48 k-points) and 14 s (200 k-points) on 4 vCPUs (AMD EPYC).", "r²SCAN single point with band energies (12 atoms, 48 k-points, bands at 120 k-points): 10 s on 16 vCPUs (AMD EPYC).", "r²SCAN single point with band energies, 2 runs (12 atoms, 48 k-points): 9 s (bands at 27 k-points) and 9 s (bands at 15 k-points) on 4 vCPUs (AMD EPYC).", "r²SCAN+SOC single point with band energies, 3 runs (12 atoms, 48 k-points): from 15 s (bands at 41 k-points) to 36 s (bands at 269 k-points) on 16 vCPUs (Intel Xeon), summing to 70 s.", "BoltzTraP2, band interpolation and Boltzmann transport (12 atoms, 6 bands, 335 irreducible k-points): 6 s on 4 vCPUs (AMD EPYC).", "BoltzTraP2, band interpolation and search for valleys (12 atoms, 6 bands, 335 irreducible k-points): 4 s on 4 vCPUs (AMD EPYC).", "Together these used 25 vCPU-minutes."]}}